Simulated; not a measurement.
{"formula": "Sb2Se3", "space_group": "Fdd2", "property": "refractive index and optical absorption", "method": {"name": "r²SCAN+rVV10 by independent particles, moved to HSE06's gap, without excitons, local fields, phonons or spin–orbit coupling", "program": "dft", "known_error": "In our tests on 54 crystals with direct gaps over 1.2 eV, it missed the refractive index measured below the gap by 3% on average, while Abbe numbers were about a quarter too high, and absorption near the edge was often only half the measured."}, "notes": ["If p, d or f levels of Sb form a band edge, spin–orbit coupling mixes them, which can shrink the spread between polarisations.", "Coordinates of k are in the reciprocal axes of the conventional cell.", "The remaining notes are on the crystal's structure and ground state.", "The ground state's two gaps alone don't show whether spin–orbit coupling has inverted the bands.", "With spin–orbit coupling a gap in r²SCAN+rVV10 is usually too narrow, unless the bands are inverted, so it needn't be nearer the real one than the gap without."], "caution": "Some of these results are doubtful; see the notes after them.", "values": {"refractive_index_at_long_wavelengths": 4.83, "electronic_permittivity": 23.4, "refractive_index_at_589_nm": 3.73, "refractive_index_at_589_nm_by_polarisation": {"along a": 4.44, "along b": 2.97, "along c": 4.25}, "birefringence_at_long_wavelengths": 2.165, "birefringence_at_589_nm": 1.467, "abbe_number": null, "onset_of_direct_absorption_at_1_per_μm_eV": 0.55, "onset_above_band_gap_eV": 0.01, "onset_of_direct_absorption_at_10_per_μm_eV": 1.0, "direct_absorption_at_589_nm_per_μm": 46, "efficiency_of_an_ideal_solar_cell_0.5_μm_thick_by_direct_absorption_percent": 16.3}, "measured": ["Measured on Sb2Se3 (Pnma): electronic permittivity 13.7 (along a, 300 K, infrared reflectance).", "Measured on Sb2Se3 (Sb2S3 type, Pnma): electronic permittivity 13.7 (single crystal, in the basal plane, 300 K, infrared reflectivity).", "Measured on Sb2Se3 (Pnma): electronic permittivity 13.7 (in the basal plane).", "Measured on Sb2Se3 (Pnma): refractive index 4.939 (at 800 nm, crystalline state, ellipsometry).", "Measured on Sb2Se3 (amorphous): refractive index 3.66 (at 800 nm, ellipsometry).", "Measured on Sb2Se3 (Pnma): refractive index 5.132 (at 633 nm, crystalline state, ellipsometry).", "Measured on Sb2Se3 (amorphous): refractive index 4.013 (at 633 nm, ellipsometry).", "Measured on Sb2Se3 (Pnma): refractive index 4.05 (at 1550 nm, crystalline state, ellipsometry).", "Measured on Sb2Se3 (amorphous): refractive index 3.285 (at 1550 nm, ellipsometry)."], "structure": {"cell": {"a": 12.58, "b": 13.102, "c": 6.902}, "sites": [["Sb", "16b", 0.1213, 0.1967, 0], ["Se", "8a", 0, 0, 0.0743], ["Se", "16b", 0.0502, 0.1352, 0.6148]], "relaxed_in": "r²SCAN+rVV10", "starting_structure": "a calculated one from the Alexandria database"}, "ground_state": {"method": "r²SCAN+rVV10", "program": "dft", "energy_above_hull_meV_per_atom": 107, "magnetic_order": "none"}, "notes_on_the_results": {"notes": ["Every transition is moved up by 0.24 eV, which makes the least direct gap 0.54 eV, as in HSE06. That is also its band gap, to within 0.02 eV.", "The transition across r²SCAN+rVV10's least direct gap, at a point near k = (0, 0.87, 0), is allowed: its Kane energy 2|p|²/m is 2.75 eV, as a mean over polarisations (0.00 along a, 7.8 along b and 0.45 along c).", "Some polarisation reaches 1 per μm at 0.54 eV, and at 0.89 eV all of them do, a spread of 0.35 eV. By axis, it is first reached at 0.75 eV along a, 0.54 eV along b and 0.89 eV along c.", "Up to 8 eV, the mean ε₂, smoothed, has peaks of 24 at 1.8 eV and 24 at 2.9 eV.", "Light of 589 nm lies above the direct gap, so the index there is the real part of a complex one, which we haven't tested and which can change fast with the wavelength. The mean index doesn't rise from 656 nm to 486, where it is 4.33 and 4.27, so it has no Abbe number.", "Sunlight (AM1.5G) offers 65.5 mA/cm² above the band gap of 0.54 eV, of which a film 500 nm thick on a mirror, with no reflection at its front, absorbs 64.7. With only the radiative loss of a perfect absorber with that gap, a film's efficiency would be 16.3%.", "Spin–orbit coupling, which is left out, narrows the least direct gap by 0.14 eV, and may move the onsets by as much.", "The onsets share the error of HSE06's gap. In our tests on 27 semiconductors to which it gave under 1 eV, HSE06 missed the measured gap by 0.2 eV on average.", "The remaining notes are on the crystal's structure and ground state.", "The crystal lies 107 meV per atom above another structure of this formula, a measured one (COD 1537807) in space group Pnma, whose strongest bonds, judged by their lengths, form chains.", "In r²SCAN+rVV10, a gap as narrow as this crystal's is often half the real one, or less."]}, "run_times": {"this_property": ["HSE06 single point with band energies, 3 runs (10 atoms, 4×4×4 k-mesh): from 53 s (bands at 2 k-points) to 87 s (bands at 16 k-points) on 16 vCPUs (AMD EPYC), summing to 3.7 min.", "r²SCAN+rVV10 single point with independent-particle optics, 2 runs (10 atoms, 5×5×5 k-mesh): 43 s (1 k-point for the optics, 14 empty bands) and 12 min (51 empty bands) on 4 vCPUs (AMD EPYC).", "Together these used 1.8 vCPU-hours."]}}